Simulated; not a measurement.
{"formula": "Zr2RhZn", "space_group": "P4/mmm", "property": "relaxed structure and formation energy", "method": {"name": "r²SCAN", "program": "dft", "known_error": "On alloys and other crystals with few anions or none in our tests, it missed measured formation enthalpies by 0.05 eV per atom and volumes by 1.5% on average. Its competing phases and elements may have used any of our builds. Put on one zero, their energies agreed within 0.13 meV per atom in nine of ten, but about one magnetic run in fifty ended in another state."}, "notes": ["A learned potential took the relaxation's first steps, and DFT finished it. No distortion of lower symmetry was looked for, except any that an order of spins or orbitals brings, so the crystal may be unstable against one.", "The hull is built from a list of measured and predicted phases of these elements, in the same method. Most of those were relaxed by a learned potential and then loosely by DFT, which in a few left the potential's cell as it was.", "In our tests the cohesive energies of 22 transition metals missed by 0.4 eV per atom on average, and a compound carries its elements' errors in proportion.", "The states at the Fermi level are averaged over about 0.1 eV.", "The formation energy is relative to ω-Zr (lower in r²SCAN than its usual form), fcc Rh and hcp Zn.", "Our list of phases has no other structure of this formula, so none was compared."], "values": {"formation_energy_eV_per_atom": -0.521, "energy_above_hull_meV_per_atom": 75, "cohesive_energy_eV_per_atom": 5.09, "band_gap_eV": 0.0, "states_at_fermi_level_per_eV_per_atom": 0.71, "unenhanced_sommerfeld_coefficient_mJ_per_K2_per_mol_of_atoms": 1.68, "density_g_per_cm3": 8.08, "volume_Å3_per_atom": 18.02, "magnetic_order": "none", "dimensions_of_bonding": 3, "is_polar": false, "nearest_neighbours_Å": {"Zr–Rh": 2.86, "Zr–Zn": 2.86}, "neighbours": {"Zr": "4 Rh at 2.86 Å, 4 Zn at 2.86 Å and 6 Zr (4 at 3.27 and 2 at 3.38 Å)", "Rh": "8 Zr at 2.86 Å and 4 Zn at 3.27 Å", "Zn": "8 Zr at 2.86 Å and 4 Rh at 3.27 Å"}, "shortest_distances_of_other_pairs_Å": {"Rh–Rh": 3.38, "Zn–Zn": 3.38}, "lowest_mixture_of_other_formulas": [{"formula": "ZrRh", "space_group": "Pnma", "share_of_atoms": 0.5, "formation_energy_eV_per_atom": -0.871, "structure_is_from": "the Materials Project"}, {"formula": "ZrZn", "space_group": "Pm-3m", "share_of_atoms": 0.5, "formation_energy_eV_per_atom": -0.322, "structure_is_from": "the Materials Project"}], "energy_above_that_mixture_meV_per_atom": 75}, "structure": {"cell": {"a": 4.619, "c": 3.38}, "sites": [["Zr", "2e", 0, 0.5, 0.5], ["Rh", "1a", 0, 0, 0], ["Zn", "1c", 0.5, 0.5, 0]], "relaxed_in": "r²SCAN", "before_relaxation": {"source": "a calculated one from the Alexandria database", "space_group": "P4/mmm", "cell": {"a": 4.635, "c": 3.416}, "sites": [["Zr", "2e", 0, 0.5, 0.5], ["Rh", "1a", 0, 0, 0], ["Zn", "1c", 0.5, 0.5, 0]]}}, "notes_on_the_results": {"notes": ["No lower state came from starting with parallel or opposed spins."]}, "run_times": {"relaxation_and_ground_state": ["The learned potential PET-MAD, first guess at the structure, which DFT may not use (4 atoms): 8 s on 4 vCPUs (AMD EPYC).", "r²SCAN single point, 9 runs: from 6 s (4 atoms, 432 k-points, light settings) to 27 s (8 atoms, 216 k-points, spin-polarised, light settings) on 4 vCPUs (Intel Xeon), summing to 2.2 min.", "r²SCAN relaxation (4 atoms, 504 k-points, 8 steps): 20 s on 4 vCPUs (Intel Xeon).", "r²SCAN relaxation (4 atoms, 2,800 k-points, 5 steps): 6 s on 16 vCPUs (AMD EPYC).", "r²SCAN single point with band energies (4 atoms, 588 k-points, bands at 283 k-points): 11 s on 4 vCPUs (Intel Xeon).", "Together these used 13 vCPU-minutes."]}}